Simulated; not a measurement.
{"formula": "C24H46Cl2P2Pd", "space_group": "P-1", "property": "electric field gradients and quadrupole couplings", "method": {"name": "r²SCAN+rVV10", "program": "dft", "known_error": "In our tests on 74 crystals, 83 quadrupole couplings of various elements lay typically 10% from the measured ones, and within 25% four times in five, though small ones can be far off."}, "notes": ["The gradients are for atoms at rest. Vzz is the tensor's principal value of largest size. A coupling is the size of eQVzz/h, for the isotope's tabulated quadrupole moment Q (Stone, IAEA, INDC(NDS)-0833, 2021). A site's number counts its element's sites in the structure's order.", "Our tests had no ²H. Where water or a CH₃, NH₃ or NH₄ group turns, a measured coupling is an average, and can be far smaller.", "The remaining notes are on the crystal's structure and ground state.", "In a crystal of molecules, the gap in r²SCAN+rVV10 was typically 35 to 45% narrower than by G₀W₀ in our tests."], "caution": "Some of these results are doubtful; see the notes after them.", "structure": {"cell": {"a": 8.122, "b": 9.152, "c": 9.22, "alpha": 85.88, "beta": 65.59, "gamma": 86.96}, "sites": [["Pd", "1a", 0, 0, 0], ["C", "2i", 0.0098, 0.3421, 0.8006], ["C", "2i", 0.0197, 0.7889, 0.428], ["C", "2i", 0.1047, 0.2639, 0.644], ["C", "2i", 0.0945, 0.5148, 0.2081], ["C", "2i", 0.1861, 0.8711, 0.3102], ["C", "2i", 0.2505, 0.6879, 0.8697], ["C", "2i", 0.2565, 0.5271, 0.2509], ["C", "2i", 0.2968, 0.8016, 0.1494], ["C", "2i", 0.3356, 0.7811, 0.7133], ["C", "2i", 0.386, 0.6514, 0.1618], ["C", "2i", 0.4069, 0.6793, 0.5753], ["C", "2i", 0.4849, 0.877, 0.7106], ["P", "2i", 0.1423, 0.7889, 0.0513], ["H", "2i", -0.0001, 0.4375, 0.2951], ["H", "2i", 0.0594, 0.1386, 0.4767], ["H", "2i", 0.0615, 0.6962, 0.4872], ["H", "2i", 0.1129, 0.3656, 0.8427], ["H", "2i", 0.1446, 0.9813, 0.2824], ["H", "2i", 0.1403, 0.4633, 0.0939], ["H", "2i", 0.1413, 0.6246, 0.8669], ["H", "2i", 0.1821, 0.1701, 0.6671], ["H", "2i", 0.2039, 0.3374, 0.5562], ["H", "2i", 0.2086, 0.5373, 0.3791], ["H", "2i", 0.2282, 0.8529, 0.7019], ["H", "2i", 0.2775, 0.885, 0.368], ["H", "2i", 0.2982, 0.6164, 0.5714], ["H", "2i", 0.3323, 0.4225, 0.227], ["H", "2i", 0.3509, 0.6087, 0.8812], ["H", "2i", 0.4037, 0.8774, 0.0774], ["H", "2i", 0.4099, 0.1884, 0.2675], ["H", "2i", 0.4321, 0.959, 0.8006], ["H", "2i", 0.4745, 0.6204, 0.041], ["H", "2i", 0.4773, 0.6657, 0.2197], ["H", "2i", 0.4724, 0.7404, 0.4608], ["H", "2i", 0.45, 0.0649, 0.4059], ["H", "2i", 0.5067, 0.6008, 0.5886], ["Cl", "2i", 0.2044, 0.1538, 0.025]], "relaxed_in": "r²SCAN+rVV10", "starting_structure": "a measured one from the Crystallography Open Database"}, "values": {"sites": {"Pd": {"Vzz_1e21_V_per_m2": null}, "C1": {"Vzz_1e21_V_per_m2": -0.68, "asymmetry": 0.69}, "C2": {"Vzz_1e21_V_per_m2": -0.62, "asymmetry": 0.6}, "C3": {"Vzz_1e21_V_per_m2": 0.69, "asymmetry": 0.73}, "C4": {"Vzz_1e21_V_per_m2": -0.67, "asymmetry": 0.98}, "C5": {"Vzz_1e21_V_per_m2": -0.96, "asymmetry": 1.0}, "C6": {"Vzz_1e21_V_per_m2": 0.65, "asymmetry": 0.48}, "C7": {"Vzz_1e21_V_per_m2": -0.55, "asymmetry": 0.6}, "C8": {"Vzz_1e21_V_per_m2": -0.95, "asymmetry": 0.72}, "C9": {"Vzz_1e21_V_per_m2": 0.72, "asymmetry": 0.9}, "C10": {"Vzz_1e21_V_per_m2": 0.65, "asymmetry": 0.97}, "C11": {"Vzz_1e21_V_per_m2": 0.34, "asymmetry": 0.28}, "C12": {"Vzz_1e21_V_per_m2": 0.51, "asymmetry": 0.78}, "P": {"Vzz_1e21_V_per_m2": -5.59, "asymmetry": 0.22}, "H1": {"Vzz_1e21_V_per_m2": 2.74, "asymmetry": 0.03, "isotope": "2H", "quadrupole_coupling_size_MHz": 0.189, "highest_NQR_line_MHz": 0.144}, "H2": {"Vzz_1e21_V_per_m2": 2.74, "asymmetry": 0.02, "isotope": "2H", "quadrupole_coupling_size_MHz": 0.19, "highest_NQR_line_MHz": 0.143}, "H3": {"Vzz_1e21_V_per_m2": 2.84, "asymmetry": 0.02, "isotope": "2H", "quadrupole_coupling_size_MHz": 0.196, "highest_NQR_line_MHz": 0.148}, "H4": {"Vzz_1e21_V_per_m2": 2.68, "asymmetry": 0.03, "isotope": "2H", "quadrupole_coupling_size_MHz": 0.185, "highest_NQR_line_MHz": 0.14}, "H5": {"Vzz_1e21_V_per_m2": 2.67, "asymmetry": 0.03, "isotope": "2H", "quadrupole_coupling_size_MHz": 0.184, "highest_NQR_line_MHz": 0.139}, "H6": {"Vzz_1e21_V_per_m2": 2.69, "asymmetry": 0.03, "isotope": "2H", "quadrupole_coupling_size_MHz": 0.186, "highest_NQR_line_MHz": 0.141}, "H7": {"Vzz_1e21_V_per_m2": 2.74, "asymmetry": 0.04, "isotope": "2H", "quadrupole_coupling_size_MHz": 0.189, "highest_NQR_line_MHz": 0.144}, "H8": {"Vzz_1e21_V_per_m2": 2.68, "asymmetry": 0.02, "isotope": "2H", "quadrupole_coupling_size_MHz": 0.185, "highest_NQR_line_MHz": 0.14}, "H9": {"Vzz_1e21_V_per_m2": 2.76, "asymmetry": 0.02, "isotope": "2H", "quadrupole_coupling_size_MHz": 0.191, "highest_NQR_line_MHz": 0.144}, "H10": {"Vzz_1e21_V_per_m2": 2.81, "asymmetry": 0.02, "isotope": "2H", "quadrupole_coupling_size_MHz": 0.194, "highest_NQR_line_MHz": 0.147}, "H11": {"Vzz_1e21_V_per_m2": 2.63, "asymmetry": 0.01, "isotope": "2H", "quadrupole_coupling_size_MHz": 0.182, "highest_NQR_line_MHz": 0.137}, "H12": {"Vzz_1e21_V_per_m2": 2.76, "asymmetry": 0.03, "isotope": "2H", "quadrupole_coupling_size_MHz": 0.191, "highest_NQR_line_MHz": 0.144}, "H13": {"Vzz_1e21_V_per_m2": 2.82, "asymmetry": 0.03, "isotope": "2H", "quadrupole_coupling_size_MHz": 0.195, "highest_NQR_line_MHz": 0.148}, "H14": {"Vzz_1e21_V_per_m2": 2.75, "asymmetry": 0.02, "isotope": "2H", "quadrupole_coupling_size_MHz": 0.19, "highest_NQR_line_MHz": 0.143}, "H15": {"Vzz_1e21_V_per_m2": 2.75, "asymmetry": 0.03, "isotope": "2H", "quadrupole_coupling_size_MHz": 0.19, "highest_NQR_line_MHz": 0.144}, "H16": {"Vzz_1e21_V_per_m2": 2.69, "asymmetry": 0.02, "isotope": "2H", "quadrupole_coupling_size_MHz": 0.186, "highest_NQR_line_MHz": 0.14}, "H17": {"Vzz_1e21_V_per_m2": 2.77, "asymmetry": 0.03, "isotope": "2H", "quadrupole_coupling_size_MHz": 0.191, "highest_NQR_line_MHz": 0.145}, "H18": {"Vzz_1e21_V_per_m2": 2.7, "asymmetry": 0.03, "isotope": "2H", "quadrupole_coupling_size_MHz": 0.187, "highest_NQR_line_MHz": 0.141}, "H19": {"Vzz_1e21_V_per_m2": 2.75, "asymmetry": 0.03, "isotope": "2H", "quadrupole_coupling_size_MHz": 0.19, "highest_NQR_line_MHz": 0.144}, "H20": {"Vzz_1e21_V_per_m2": 2.72, "asymmetry": 0.03, "isotope": "2H", "quadrupole_coupling_size_MHz": 0.188, "highest_NQR_line_MHz": 0.142}, "H21": {"Vzz_1e21_V_per_m2": 2.79, "asymmetry": 0.02, "isotope": "2H", "quadrupole_coupling_size_MHz": 0.193, "highest_NQR_line_MHz": 0.146}, "H22": {"Vzz_1e21_V_per_m2": 2.81, "asymmetry": 0.03, "isotope": "2H", "quadrupole_coupling_size_MHz": 0.194, "highest_NQR_line_MHz": 0.147}, "H23": {"Vzz_1e21_V_per_m2": 2.79, "asymmetry": 0.02, "isotope": "2H", "quadrupole_coupling_size_MHz": 0.193, "highest_NQR_line_MHz": 0.146}, "Cl": {"Vzz_1e21_V_per_m2": 19.5, "asymmetry": 0.17, "Vzz_axis": "towards a neighbouring Pd", "isotope": "35Cl", "quadrupole_coupling_size_MHz": 38.6, "highest_NQR_line_MHz": 19.4}}}, "ground_state": {"method": "r²SCAN+rVV10", "program": "dft", "energy_above_hull_meV_per_atom": 54, "magnetic_order": "none"}, "notes_on_the_results": {"notes": ["In 10²¹ V/m², Vzz comes out as +7.94 (asymmetry 0.62) at Pd. That isn't given as a value, since it's what is left of large parts that cancel, on which our codes have disagreed.", "By Löwdin's projections, Cl's p orbital along the axis of Vzz holds 1.64 electrons, and the two across it 1.95 each on average. These counts move charge from anions to cations, so they compare only between sites with like neighbours, and to about 0.03 electron. In our tests such counts followed large changes of a gradient, but not always those of about 10%.", "Where the asymmetry is near 1, Vzz's sign and axis say little."]}, "run_times": {"this_property": ["r²SCAN+rVV10 single point with electric field gradients (75 atoms, 64 k-points): 27 s on 16 vCPUs (AMD EPYC).", "r²SCAN+rVV10 single point (75 atoms, 64 k-points): 38 s on 16 vCPUs (AMD EPYC).", "Together these used 17 vCPU-minutes."]}}